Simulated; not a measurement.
{"formula": "Na4PbO4", "space_group": "P-1", "property": "refractive index and optical absorption", "method": {"name": "r²SCAN by independent particles, moved to HSE06's gap, without excitons, local fields, phonons or spin–orbit coupling", "program": "dft", "known_error": "In our tests on 54 crystals with direct gaps over 1.2 eV, it missed the refractive index measured below the gap by 3% on average, while Abbe numbers were about a quarter too high, and absorption near the edge was often only half the measured."}, "notes": ["The onsets share the error of HSE06's gap. In our tests on 150 semiconductors to which it gave 1 to 4 eV, HSE06 missed the measured gap by 0.3 eV on average, and was up to about 1 eV too narrow in ionic ones.", "The remaining notes are on the crystal's structure and ground state.", "The gap in r²SCAN is typically 20 to 30% too narrow, by our tests."], "caution": "The crystal's structure or ground state is in some doubt; see the notes after the results.", "values": {"refractive_index_at_long_wavelengths": 1.8, "electronic_permittivity": 3.25, "refractive_index_at_589_nm": 1.91, "refractive_index_at_589_nm_by_polarisation": {"at 34° from b": 1.87, "at 39° from a": 1.88, "at 19° from c": 1.98}, "birefringence_at_long_wavelengths": 0.091, "birefringence_at_589_nm": 0.106, "abbe_number": 7.7, "onset_of_direct_absorption_at_1_per_μm_eV": 2.83, "onset_above_band_gap_eV": 0.02, "onset_of_direct_absorption_at_10_per_μm_eV": 3.2, "direct_absorption_at_589_nm_per_μm": 0, "efficiency_of_an_ideal_solar_cell_0.5_μm_thick_by_direct_absorption_percent": 6.6}, "structure": {"cell": {"a": 5.931, "b": 5.936, "c": 8.965, "alpha": 70.93, "beta": 82.49, "gamma": 68.76}, "sites": [["Na", "2i", 0.2214, 0.1121, 0.2054], ["Na", "2i", 0.2357, 0.9808, 0.5677], ["Na", "2i", 0.2461, 0.564, 0.4086], ["Na", "2i", 0.2518, 0.7481, 0.9949], ["Pb", "2i", 0.225, 0.3389, 0.7709], ["O", "2i", 0.0107, 0.1155, 0.8041], ["O", "2i", 0.0147, 0.685, 0.6225], ["O", "2i", 0.3419, 0.348, 0.9734], ["O", "2i", 0.4915, 0.1996, 0.6146]], "relaxed_in": "r²SCAN", "starting_structure": "a calculated one from the Materials Project"}, "ground_state": {"method": "r²SCAN", "program": "dft", "energy_above_hull_meV_per_atom": 22, "magnetic_order": "none"}, "notes_on_the_results": {"notes": ["Every transition is moved up by 1.01 eV, which makes the least direct gap 2.82 eV, as in HSE06. That is also its band gap.", "The transition across r²SCAN's least direct gap, at Γ, is allowed: its Kane energy 2|p|²/m is 2.01 eV, as a mean over polarisations. That is summed over the 2 transitions within about 0.03 eV of the lowest.", "The polarisations' onsets lie close together: their spread, from where one reaches 1 per μm to where all do, is 0.06 eV.", "Up to 10 eV, the mean ε₂, smoothed, has peaks of 3.5 at 4.4 eV, 2.5 at 6.6 eV and 3.0 at 8.6 eV.", "Sunlight (AM1.5G) offers 3.0 mA/cm² above the band gap of 2.82 eV, of which a film 500 nm thick on a mirror, with no reflection at its front, absorbs 2.9. With only the radiative loss of a perfect absorber with that gap, a film's efficiency would be 6.6%.", "The remaining notes are on the crystal's structure and ground state.", "Learned potentials relaxed some other structures of this formula and put them higher, and DFT didn't calculate them, so one may still be lower."]}, "run_times": {"this_property": ["HSE06 single point (18 atoms, 32 k-points): 12 s on 16 vCPUs (AMD EPYC).", "r²SCAN single point with independent-particle optics, 2 runs (18 atoms, 75 k-points): 11 s (1 k-point for the optics, 27 empty bands) and 2.3 min (58 empty bands) on 16 vCPUs (AMD EPYC).", "Together these used 43 vCPU-minutes."]}}